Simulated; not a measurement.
{"formula": "BiTaO4", "space_group": "Pnna", "property": "the electronic and static permittivities, Born charges and optical vibrations at Γ", "method": {"name": "the dielectric response, starting from the crystal as relaxed in RPBE", "program": "our DFT code", "run_in": "RPBE", "as_run": ["Our DFT code calculated the response to a field and the vibrations at Γ by perturbation theory in RPBE, for the relaxed crystal."], "by_quantity": ["birefringence: RPBE, of the electrons alone, at long wavelengths; in size", "refractive index: RPBE, of the electrons alone, at long wavelengths"], "in_general": "Perturbation theory gives the electronic permittivity and, except in most magnets, the Born charges. Where it can't take the ground state's functional, another stands in. Harmonic vibrations give the ions' part. Against measurements, r²SCAN's electronic permittivity was typically 5% off (HSE06's 2%), at worst 31% high or 66% low, and the top frequency 3%. Across 120 crystals, r²SCAN's static permittivity was typically 4% off below 20, and 21% above. Our DFT code gives the electrons' response and force constants. A repeat uses VASP. Our own scripts take slopes where runs give only forces or Berry phases, impose symmetry and sum rules, find the modes, and apply Gonze and Lee's formulas."}, "notes": ["Our DFT code calculated the response to a field and the vibrations at Γ by perturbation theory in RPBE, for the relaxed crystal."], "structure": {"cell": {"a": 5.81, "b": 12.032, "c": 5.103}, "sites": [["Bi", "4c", 0.25, 0, 0.2098], ["Ta", "4d", 0.6356, 0.25, 0.25], ["O", "8e", 0.0831, 0.0976, 0.9061], ["O", "8e", 0.1515, 0.699, 0.0045]], "relaxed_in": "RPBE", "starting_structure": "a measured one from the Crystallography Open Database"}, "values": {"electronic_permittivity": 5.55, "static_permittivity": 48.2, "refractive_index": 2.355, "birefringence": 0.06, "lowest_optical_vibration_at_Γ_in_cm⁻¹": 24, "highest_vibration_at_Γ_without_the_longitudinal_shift_in_cm⁻¹": 848, "highest_vibration_at_Γ_with_the_longitudinal_shift_in_cm⁻¹": 848}, "notes_on_the_results": {"notes": ["Electronic permittivity ε∞, with the ions held: 5.53 along a, 5.69 along b and 5.41 along c, with a mean of 5.55. Well below the gap and above the vibrations, the mean gives a refractive index of 2.355, and the birefringence is 0.060.", "Born charges in e, as means over directions: Bi +4.29 (principal values +3.64, +4.23 and +5.01), Ta +7.34, O1 −2.83 (principal values −4.65, −2.84 and −1.00), O2 −2.99 (principal values −5.58, −2.11 and −1.27).", "Static permittivity, with the ions free and the cell held: 27.2 along a, 89.1 along b and 28.1 along c, with a mean of 48.2. Of the 42.6 that the ions add to the mean, 13.1 comes from the vibration at 90 cm⁻¹ (kinetic energy 48% O, 33% Bi and 18% Ta) and 7.79 from that at 41 cm⁻¹ (81% Bi and 18% O). The polar vibrations' mean frequency, weighted by what each adds and taken over inverse squares, is 79 cm⁻¹.", "Optical vibrations at Γ, without the longitudinal shift, run from 24 to 848 cm⁻¹, and number 69. The lowest one's kinetic energy is 68% Bi, 21% Ta and 10% O, and the highest one's 99% O. With the field that a long polar wave brings, the polar vibrations reach 726 cm⁻¹ at most, so the highest frequency is still the 848 of one that isn't polar."]}, "run_times": {"this_calculation": ["Our DFT code, RPBE DFPT Γ-point phonons, permittivity and Born charges with their ground state (24 atoms, 24 k-points, 6×6×6 k-mesh for the field's response in a reduced basis): 3.7 min on 16 vCPUs (AMD EPYC)."]}}